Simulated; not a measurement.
{"formula": "Ba3Rh2Sn3", "space_group": "Cmcm", "property": "plasma frequency and Fermi velocity", "method": {"name": "r²SCAN", "program": "The DFT code and BoltzTraP2 26.3.1", "known_error": "In our tests on 28 metals, its plasma frequencies missed the measured ones by 13% in the median and were mostly too high, most of all in the magnets Fe and FeSn, at 1.7 and 2.6 times the measured."}, "notes": ["BoltzTraP2 interpolated the bands from 220 irreducible k-points. The sums over the Fermi surface are at 300 K, without spin–orbit coupling. The plasma frequency is Drude's, unscreened. All electrons are taken to have one mean free path λ, which isn't calculated. Correlations that make electrons heavier are left out."], "structure": {"cell": {"a": 4.639, "b": 12.428, "c": 16.766}, "sites": [["Ba", "4c", 0, 0.1474, 0.25], ["Ba", "8f", 0, 0.4461, 0.1053], ["Rh", "8f", 0, 0.2645, 0.6079], ["Sn", "4c", 0, 0.8469, 0.25], ["Sn", "8f", 0, 0.1746, 0.0388]], "relaxed_in": "r²SCAN", "starting_structure": "a calculated one from the Alexandria database"}, "values": {"plasma_frequency_eV": 2.68, "rms_fermi_velocity_1e5_m_per_s": 3.51, "resistivity_times_mean_free_path_1e-16_ohm_m2": 25.3, "lowest_plasma_frequency_eV": 1.73, "highest_plasma_frequency_eV": 3.64, "resistivity_times_mean_free_path_along_best_axis_1e-16_ohm_m2": 14.2, "resistivity_times_mean_free_path_along_worst_axis_1e-16_ohm_m2": 50.3}, "ground_state": {"method": "r²SCAN", "program": "dft", "energy_above_hull_meV_per_atom": 78, "magnetic_order": "none"}, "notes_on_the_results": {"notes": ["The plasma frequency is 3.64 eV along a, 2.31 along c and 1.73 along b, with a root mean square of 2.68. On their own k-mesh, these sums have 0.67 states per eV and atom at the Fermi level.", "The resistivity times λ is 14.2 × 10⁻¹⁶ Ω m² along a, 35.1 along c and 50.3 along b, with a harmonic mean of 25.3."]}, "run_times": {"this_property": ["r²SCAN single point with band energies, 5 runs (16 atoms, 120 k-points): from 27 s (bands at 42 k-points) to 82 s (bands at 320 k-points) on 16 vCPUs (Intel Xeon), summing to 4.1 min.", "BoltzTraP2, band interpolation and Boltzmann transport, 3 runs (16 atoms, 11 bands): from 3 s (42 irreducible k-points) to 5 s (96 irreducible k-points) on 4 vCPUs (Intel Xeon), summing to 11 s.", "Together these used 67 vCPU-minutes."]}}